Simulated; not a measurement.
{"formula": "CaPt2Ge2", "space_group": "P4/nmm", "property": "surface energy and work function", "of": {"face": "(0 0 1)", "terminations": ["Ca, with Pt at 1.22 Å beneath it as cut", "Ge, with 2 Pt at 1.32 Å beneath it as cut"]}, "method": {"name": "r²SCAN on a slab", "program": "dft", "known_error": "In our r²SCAN tests, work functions were 0.2 eV too low on average and up to 0.7 (37 faces of 16 crystals), and five elements' mean surface energies within 21% of measurement; compounds' are untested."}, "notes": ["The surface stress is rough: in our test on one face of a metal, it went from 0.8 to 1.9 N/m with the mesh and the thickness.", "The cut breaks 21.6 Ca–Ge (3.28 Å), 21.6 Ca–Pt (3.34 Å) and 5.4 Pt–Ge (2.46 Å) bonds per nm², for the two new faces together.", "The slab's two sides differ, so its energy and stress are their means, and any pair of numbers is in the order of the terminations.", "The slab is bare and stoichiometric. A learned potential (PET-OMat) chose its cut and starting positions, from which r²SCAN relaxed it, with its middle held. A reconstruction may have been missed, and no other thickness was tried.", "The values leave out spin–orbit coupling."], "values": {"mean_surface_energy_J_per_m2": 1.13, "work_function_eV": [2.24, 4.53], "mean_tensile_surface_stress_averaged_over_directions_N_per_m": -0.3, "outer_atoms_move_out_from_slab_middle_A": [{"Ca": -0.29}, {"Ge": -0.1}]}, "structure": {"origin_choice": 2, "cell": {"a": 4.302, "c": 10.151}, "sites": [["Ca", "2c", 0.25, 0.25, 0.2521], ["Pt", "2a", 0.75, 0.25, 0], ["Pt", "2c", 0.25, 0.25, 0.6274], ["Ge", "2b", 0.75, 0.25, 0.5], ["Ge", "2c", 0.25, 0.25, 0.8699]], "relaxed_in": "r²SCAN", "starting_structure": "a calculated one from the Materials Project", "slab": {"atoms": 20, "thickness_A": 20.3, "surface_cell": {"a": 4.3, "b": 4.3, "gamma": 90.0}}}, "ground_state": {"method": "r²SCAN", "program": "dft", "energy_above_hull_meV_per_atom": 15, "magnetic_order": "none"}, "notes_on_the_results": {"notes": ["The remaining notes are on the crystal's structure and ground state.", "The crystal's relaxation began in space group P2_1 with 10 atoms in the primitive cell, and ended within 0.03 Å of the higher symmetry of space group P4/nmm.", "The crystal lies 15 meV per atom above another structure of this formula, one from OQMD in space group P2_1/c."]}, "run_times": {"this_property": ["The learned potential PET-OMat, first guess at the structure, which DFT may not use (10 atoms): 12 s on 4 vCPUs (AMD EPYC).", "The learned potential PET-OMat, screening and relaxations of candidate slabs, 3 runs (at most 112 atoms): from 37 s (1 face) to 4.8 min (13 faces) on 16 vCPUs (AMD EPYC), summing to 7.5 min.", "r²SCAN relaxation in a fixed cell, 4 runs (cell with vacuum): from 25 s (20 atoms, 81 k-points, 4 steps) to 72 s (30 atoms, 36 k-points, 6 steps) on 16 vCPUs (AMD EPYC), summing to 3.5 min.", "r²SCAN single point, 7 runs: from 15 s (10 atoms, 1,183 k-points) to 74 s (30 atoms, 65 k-points, cell with vacuum) on 16 vCPUs (AMD EPYC), summing to 4.7 min.", "Together these used 4.2 vCPU-hours.", "These runs were for 4 cuts of its faces together."]}}